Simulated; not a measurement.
{"formula": "ScFe2NiC", "space_group": "P4/mmm", "property": "relaxed structure and formation energy", "method": {"name": "r²SCAN", "program": "dft", "known_error": "On magnetic metals in our tests, it missed measured formation enthalpies by 0.08 eV per atom and volumes by 2% on average. Its competing phases and elements may have used any of our builds. Put on one zero, their energies agreed within 0.13 meV per atom in nine of ten, but about one magnetic run in fifty ended in another state."}, "notes": ["A learned potential took the relaxation's first steps, and DFT finished it. No distortion of lower symmetry was looked for, except any that an order of spins or orbitals brings, so the crystal may be unstable against one.", "The hull is built from a list of measured and predicted phases of these elements, in the same method. Most of those were relaxed by a learned potential and then loosely by DFT, which in a few left the potential's cell as it was.", "In our tests the cohesive energies of 22 transition metals missed by 0.4 eV per atom on average, and a compound carries its elements' errors in proportion.", "The states at the Fermi level are averaged over about 0.1 eV.", "Our list of phases has no other structure of this formula, so none was compared.", "r²SCAN puts the magnetic metals Cr, Fe and Co too low in energy beside many of their compounds, so one that has been made can seem unstable, most of all where that element is among its competing phases. In our tests, the formation energies of CoSb, Co₂P, Zr₂Co, HfCo₂, FeGe, FeSi and Cr₃Si lay about 0.1 to 0.2 eV per atom above measured ones, but those of Pt's alloys with Cr or Fe (CrPt₃, FePt, FePt₃ and Fe₃Pt) lay about as far below.", "r²SCAN can give a metal moments that are too large, or that the real one lacks, and can choose the wrong order."], "caution": "Some of these results are doubtful; see the notes after them.", "values": {"formation_energy_eV_per_atom": -0.123, "energy_above_hull_meV_per_atom": 190, "cohesive_energy_eV_per_atom": 5.25, "band_gap_eV": 0.0, "states_at_fermi_level_per_eV_per_atom": 0.57, "unenhanced_sommerfeld_coefficient_mJ_per_K2_per_mol_of_atoms": 1.34, "density_g_per_cm3": 6.41, "volume_Å3_per_atom": 11.79, "magnetic_order": "antiferromagnetic", "kind_of_order_is_decided_in_this_method": true, "net_moment_μB_per_formula_unit": 0.0, "dimensions_of_bonding": 3, "is_polar": false, "nearest_neighbours_Å": {"Ni–C": 1.94, "Fe–C": 1.95, "Sc–Fe": 2.75}, "neighbours": {"Sc": "8 Fe at 2.75 Å and 4 Ni at 2.76 Å [cuboctahedron]", "Fe": "2 C at 1.95 Å (180° apart), 4 Sc at 2.75 Å, 4 Ni at 2.75 Å and 4 Fe at 2.76 Å", "Ni": "2 C at 1.94 Å (180° apart), 8 Fe at 2.75 Å and 4 Sc at 2.76 Å", "C": "2 Ni at 1.94 Å and 4 Fe at 1.95 Å [CNi₂Fe₄ octahedron]"}, "shortest_distances_of_other_pairs_Å": {"Sc–Sc": 3.88, "Ni–Ni": 3.88}, "lowest_mixture_of_other_formulas": [{"formula": "Fe8Ni", "space_group": "I4/mmm", "share_of_atoms": 0.45, "formation_energy_eV_per_atom": -0.044, "structure_is_from": "Alexandria"}, {"formula": "Sc4Ni2C5", "space_group": "Pmm2", "share_of_atoms": 0.425, "formation_energy_eV_per_atom": -0.539, "structure_is_by_analogy": true}, {"formula": "ScNi2", "space_group": "Fd-3m", "share_of_atoms": 0.109, "formation_energy_eV_per_atom": -0.488, "structure_is_from": "the Materials Project"}, {"formula": "Sc4C3", "space_group": "I-43d", "share_of_atoms": 0.016, "formation_energy_eV_per_atom": -0.641, "structure_is_from": "the Materials Project"}], "energy_above_that_mixture_meV_per_atom": 190}, "structure": {"cell": {"a": 3.899, "c": 3.877}, "sites": [["Sc", "1a", 0, 0, 0], ["Fe", "2e", 0, 0.5, 0.5], ["Ni", "1c", 0.5, 0.5, 0], ["C", "1d", 0.5, 0.5, 0.5]], "relaxed_in": "r²SCAN", "before_relaxation": {"source": "a calculated one from the Alexandria database", "space_group": "P4/mmm", "cell": {"a": 3.835, "c": 3.845}, "sites": [["Sc", "1a", 0, 0, 0], ["Fe", "2e", 0, 0.5, 0.5], ["Ni", "1c", 0.5, 0.5, 0], ["C", "1d", 0.5, 0.5, 0.5]]}}, "notes_on_the_results": {"notes": ["The formation energy is relative to hcp Sc (ferromagnetic in r²SCAN, unlike the real metal; the moments lower that metal by about 40 meV per Sc atom), ferromagnetic bcc Fe, ferromagnetic fcc Ni and graphite.", "In its magnetic order, a distortion shifts atoms by up to 0.02 Å, which is averaged out in the structure that is given."]}, "run_times": {"relaxation_and_ground_state": ["The learned potential PET-OMat, first guess at the structure, which DFT may not use (5 atoms): 10 s on 4 vCPUs (Intel Xeon).", "r²SCAN single point, 15 runs: from 6 s (5 atoms, 686 k-points, light settings) to 28 s (10 atoms, 7×7×7 k-mesh, spin-polarised, light settings) on 4 vCPUs, summing to 3.4 min.", "r²SCAN single point, 6 runs (spin-polarised): from 7 s (20 atoms, 192 k-points, light settings) to 39 s (10 atoms, 800 k-points) on 16 vCPUs, summing to 1.9 min.", "r²SCAN relaxation (5 atoms, 686 k-points, spin-polarised, 8 steps): 18 s on 4 vCPUs (AMD EPYC).", "r²SCAN relaxation, 3 runs (spin-polarised): from 17 s (20 atoms, 160 k-points, 5 steps) to 27 s (10 atoms, 320 k-points, 7 steps) on 16 vCPUs, summing to 66 s.", "r²SCAN single point, 3 runs (5 atoms, spin-polarised, light settings): from 26 s (640 k-points) to 31 s (768 k-points) on 4 vCPUs (Intel Xeon), summing to 86 s.", "r²SCAN single point with band energies (20 atoms, 400 k-points, bands at 118 k-points, spin-polarised): 85 s on 16 vCPUs (Intel Xeon).", "Together these used 92 vCPU-minutes."]}}